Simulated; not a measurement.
{"formula": "La3Mg4Cu4", "space_group": "Immm", "property": "electric field gradients and quadrupole couplings", "method": {"name": "r²SCAN", "program": "dft", "known_error": "In our tests on 74 crystals, 83 quadrupole couplings of various elements lay typically 10% from the measured ones, and within 25% four times in five, though small ones can be far off."}, "notes": ["The gradients are for atoms at rest. Vzz is the tensor's principal value of largest size. A coupling is the size of eQVzz/h, for the isotope's tabulated quadrupole moment Q (Stone, IAEA, INDC(NDS)-0833, 2021). A site's number counts its element's sites in the structure's order."], "caution": "Some of these results are doubtful; see the notes after them.", "structure": {"cell": {"a": 3.997, "b": 8.239, "c": 15.105}, "sites": [["La", "2a", 0, 0, 0], ["La", "4j", 0.5, 0, 0.3878], ["Mg", "8l", 0, 0.3123, 0.3234], ["Cu", "4h", 0, 0.2042, 0.5], ["Cu", "4i", 0, 0, 0.2351]], "relaxed_in": "r²SCAN", "starting_structure": "a calculated one from the Alexandria database"}, "values": {"sites": {"La1": {"Vzz_1e21_V_per_m2": 6.95, "asymmetry": 0.75, "isotope": "139La", "quadrupole_coupling_size_MHz": 34.6, "highest_NQR_line_MHz": 6.97}, "La2": {"Vzz_1e21_V_per_m2": 8.38, "asymmetry": 0.61, "isotope": "139La", "quadrupole_coupling_size_MHz": 41.7, "highest_NQR_line_MHz": 8.6}, "Mg": {"Vzz_1e21_V_per_m2": -0.77, "asymmetry": 0.99, "isotope": "25Mg", "quadrupole_coupling_size_MHz": 3.71, "highest_NQR_line_MHz": 0.984}, "Cu1": {"Vzz_1e21_V_per_m2": -3.92, "asymmetry": 0.8, "Vzz_axis": "along c", "isotope": "63Cu", "quadrupole_coupling_size_MHz": 20.8, "highest_NQR_line_MHz": 11.5}, "Cu2": {"Vzz_1e21_V_per_m2": -2.73, "asymmetry": 0.22, "Vzz_axis": "along b", "isotope": "63Cu", "quadrupole_coupling_size_MHz": 14.5, "highest_NQR_line_MHz": 7.31}}}, "ground_state": {"method": "r²SCAN", "program": "dft", "energy_above_hull_meV_per_atom": 50, "magnetic_order": "none"}, "notes_on_the_results": {"notes": ["By Löwdin's projections, Cu1's d orbitals hold 9.72 electrons, and dxy + dx²−y² − (dxz + dyz)/2 − dz² is −0.02, with z along the axis of Vzz; Cu2's d orbitals hold 9.80 electrons, and dxy + dx²−y² − (dxz + dyz)/2 − dz² is −0.02, with z along the axis of Vzz. These counts move charge from anions to cations, so they compare only between sites with like neighbours, and to about 0.03 electron. A positive imbalance makes Vzz more positive, but uneven p orbitals, which aren't counted, often outweigh it.", "At La1, La2 and Mg, a coarser mesh of k-points may change the gradient by up to a quarter, or by 0.04 × 10²¹ V/m² where it is small.", "Where the asymmetry is near 1, Vzz's sign and axis say little."]}, "run_times": {"this_property": ["r²SCAN single point with electric field gradients, 2 runs (11 atoms): 16 s (400 k-points) and 26 s (960 k-points) on 16 vCPUs (AMD EPYC).", "r²SCAN single point (11 atoms, 400 k-points): 17 s on 16 vCPUs (AMD EPYC).", "Together these used 16 vCPU-minutes."]}}